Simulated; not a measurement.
{"material": "amorphous InGaZnO₄", "defect": "interstitial K", "method": "These results are calculated by density functional theory, in the hybrid HSE06 unless a key names another functional. The film is modelled by 6 periodic cells, with no surface, which were chosen from 8 for a low energy and a wide gap. First the learned potential PET-MAD-S 1.6 quenched them from the melt at about 60 K/ps, with springs to keep hot anions from pairing. r²SCAN then aged each by keeping whichever of over 100 local disturbances lowered it, and r²SCAN+rVV10 relaxed it to zero stress. Plain r²SCAN then relaxed its atoms once more. Each site is a random hollow of a cell. The film only relaxes about the defect, and isn't melted or annealed with it, so an impurity that was there during growth may be bonded otherwise. The search can move the defect by a bond or more, and to another place at each charge. Our plane-wave PAW DFT code relaxed each charge at fixed volume and spin, first in r²SCAN (500 eV) from distorted starts and from the neighbouring charges' structures, and then in HSE06 (450 eV) from the best of those, at the k-point (¼, ¼, ¼), with Γ too for the band edges. Spin–orbit coupling and zero-point motion are left out. Charged cells have Kumagai and Oba's correction, and vertical levels that of Gake et al., both in our own code, with the film's dielectric constants from perturbation theory in r²SCAN, at Γ in one to three of its cells.", "known_error": "In our tests, mostly on vacancies, H and main-group guests in oxides and nitrides, a site's thermodynamic level in HSE06 moved by 0.05 eV in VASP at the same structures (root mean square), by 0.2 in a cell four times as large, and by 0.2 with 60% more starts, which moved a mean of six sites by 0.1. Most hardly moved, and a few by 1 eV or more. Those starts moved HSE06's vertical levels by 0.4 eV, and formation energies in both HSE06 and r²SCAN by 0.2, apart from two sites in Si₃N₄. Where we compared them, HSE06's gaps of such cells lay from about 1.5 eV under measured ones (SiO₂ and AlN) to about 1 over (Nb₂O₅), so whether a level near an edge is in a real film's gap isn't settled.", "check_against_measurements": "In HSE06, eleven vertical levels in amorphous oxides were 0.9 eV from measured absorption, photoemission and detrapping energies (root mean square), which misses our bar of 0.6, though an absorption also has the attraction that these leave out. The error in a change was 1.2 eV, against 2.1 for predicting none. HSE06's thermodynamic levels in two silicate glasses failed against redox potentials in melts: under 80% of pairs were in order, and changes were worse than predicting none. A melt compensates each charge and these cells don't, and the errors follow the defect's charge, by about 1 eV for each unit.", "definitions": "A level is the Fermi level at which two relaxed charges are equal in energy, whatever barrier lies between them. A vertical level keeps the atoms of its first charge, and has no attraction between electron and hole. Each method's edges are its own highest filled and lowest empty levels of the same cell with nothing added. They can be tail states, and they and the film's own traps can lie on the miscoordinated atoms that a fast quench leaves. U is the level at which a charge gains an electron less that at which it loses one. It is given only at sites where every carrier is on or beside the defect, and the spin on the K changes in both steps with no bond between anions made or broken, so its mean needn't be the difference of the mean levels. A carrier counts as spread if under about half of it lies in a sphere of 15 atoms' volume. So small a cell can't hold a shallow, hydrogen-like state. A state with no unpaired electron is spin-restricted. Each method has its own state of each charge, which is the lowest that it found, except that one with a spread carrier has to be 0.7 eV lower to count, and one with a carrier trapped elsewhere 0.5 eV. Charges that weren't tried can be lower, as the film itself can trap further carriers. A bond is any contact within 0.45 Å of the covalent radii's sum that no third atom bridges at over 80°. Formation energies have the Fermi level at the method's own valence edge, and exchange atoms with bcc K. They leave out what the glass itself gained, where undoing the defect shows a gain. If the K held all the change, its formal valence would be the charge. An atom's spin or share is that in its Voronoi cell.", "charges_tried": ["+1", "0"], "site": "5 of 6", "place_angstrom": [5.5, 10.27, 6.29], "the_host_cells_atoms_by_number_of_bonds_in_r2scan": {"Ga": {"4": 8, "5": 6, "6": 1}, "In": {"5": 9, "6": 6}, "O": {"3": 26, "4": 33, "5": 1}, "Zn": {"4": 9, "5": 6}}, "structure_before_relaxing_made_from_the_r2scan_host": {"lattice_angstrom": [[10.6, -0.059, 0.395], [-0.066, 11.175, 0.141], [0.393, 0.138, 10.858]], "positions_angstrom": {"Ga1": [1.38, 1.58, 4.5], "Ga2": [7.53, 7.0, 7.79], "Ga3": [9.62, 3.79, 11.62], "Ga4": [6.83, 8.03, 1.94], "Ga5": [9.24, 5.79, 5.77], "Ga6": [1.79, 3.6, 10.09], "Ga7": [7.7, 9.01, 9.91], "Ga8": [8.9, 9.95, 2.84], "Ga9": [10.63, 9.94, 10.48], "Ga10": [6.16, 10.02, 4.34], "Ga11": [10.18, 0.3, 7.82], "Ga12": [4.55, 5.73, 8.02], "Ga13": [0.6, 0.94, 1.08], "Ga14": [3.79, 7.86, 2.95], "Ga15": [2.96, 10.73, 3.1], "In16": [4.74, 8.88, 8.29], "In17": [4.04, 1.18, 6.01], "In18": [5.61, 6.95, 5.17], "In19": [6.97, 5.19, 2.85], "In20": [2.23, 6.42, 6.03], "In21": [8.05, 1.34, 9.71], "In22": [6.56, 4.03, 5.97], "In23": [4.73, 2.64, 8.94], "In24": [10.04, 5.07, 8.82], "In25": [2.7, 0.05, 8.93], "In26": [8.59, 1.82, 3.44], "In27": [10.65, 8.45, 7.77], "In28": [0.81, 7.82, 3.64], "In29": [9.82, 7.12, 0.9], "In30": [0.23, 4.5, 3.02], "O31": [0.6, 2.84, 11.37], "O32": [8.21, 6.08, 9.19], "O33": [2.21, 4.14, 2.46], "O34": [0.51, 6.43, 2.05], "O35": [2.48, 11.25, 4.87], "O36": [0.88, 3.6, 8.49], "O37": [1.32, 8.24, 10.39], "O38": [10.33, 5.34, 10.89], "O39": [8.12, 6.76, 2.06], "O40": [5.58, 7.15, 3.04], "O41": [2.74, 2.77, 5.14], "O42": [0.54, 1.57, 6.31], "O43": [2.83, 6.67, 3.99], "O44": [5.39, 4.55, 9.18], "O45": [3.86, 10.44, 7.25], "O46": [8.47, 1.33, 7.61], "O47": [1.84, 1.09, 2.49], "O48": [6.68, 8.7, 5.5], "O49": [3.15, 2.37, 10.46], "O50": [8.86, 3.96, 2.55], "O51": [7.97, 11.05, 4.67], "O52": [1.2, -0.35, -0.07], "O53": [6.78, 8.56, 8.34], "O54": [3.13, 1.77, 7.86], "O55": [9.65, 8.81, 4.06], "O56": [5.58, 0.54, 4.77], "O57": [8.51, 3.34, 10.25], "O58": [6.19, 5.92, 7.02], "O59": [2.16, 9.14, 2.52], "O60": [5.65, 2.38, 6.96], "O61": [4.06, 10.01, 10.06], "O62": [4.07, 7.58, 6.56], "O63": [4.29, 9.35, 4.07], "O64": [10.51, 2.56, 4.36], "O65": [3.48, 7.29, 1.2], "O66": [7.12, 10.67, 10.28], "O67": [7.86, 2.65, 5.19], "O68": [10.95, 5.73, 5.14], "O69": [5.98, 4.92, 0.96], "O70": [9.68, 0.44, 2.34], "O71": [9.35, 9.18, 1.2], "O72": [4.34, 11.2, 1.99], "O73": [1.4, 8.38, 5.66], "O74": [4.21, 7.08, 9.25], "O75": [0.95, 6.62, 7.83], "O76": [9.0, 7.33, 6.73], "O77": [7.11, 1.85, 1.99], "O78": [5.32, 4.84, 4.45], "O79": [6.61, 8.07, 11.09], "O80": [1.01, 10.21, 8.31], "O81": [9.51, 10.02, 7.08], "O82": [9.87, 11.61, 9.85], "O83": [7.02, 9.69, 2.68], "O84": [9.47, 8.56, 9.65], "O85": [2.6, 5.19, 10.42], "O86": [4.55, 2.83, 2.53], "O87": [6.02, 1.85, 10.33], "O88": [9.13, 4.42, 7.02], "O89": [7.72, 5.6, 4.8], "O90": [3.25, 4.88, 7.04], "Zn91": [2.38, 8.95, 0.52], "Zn92": [7.26, 0.97, 6.08], "Zn93": [7.14, 4.77, 10.0], "Zn94": [3.66, 4.05, 3.83], "Zn95": [3.07, 9.4, 5.75], "Zn96": [8.57, 9.28, 5.63], "Zn97": [1.99, 3.18, 6.99], "Zn98": [5.28, 6.62, 10.97], "Zn99": [5.12, -0.26, 0.12], "Zn100": [5.55, 1.21, 2.92], "Zn101": [2.28, 5.76, 1.36], "Zn102": [5.82, 2.95, 1.01], "Zn103": [2.97, 2.49, 1.53], "Zn104": [9.54, 2.65, 6.36], "Zn105": [2.14, 6.77, 9.43], "K106": [5.5, 10.27, 6.29]}}, "gap_in_hse06_ev": 2.5, "gap_in_r2scan_ev": 1.34, "levels": [{"charges": "+1/0", "above_valence_edge_in_hse06_ev": null, "below_conduction_edge_in_hse06_ev": null, "notes_on_hse06": ["Here there is no value, as a carrier is spread over the cell at charge 0."]}], "states_in_hse06": [{"charge": "+1", "unpaired_electrons": 0, "lowest_of_the_charges_tried_at_fermi_levels": "throughout the gap", "formation_energy_in_r2scan_ev": -2.65, "correction_included_in_hse06_ev": 0.33, "bonds_of_the_added_K": "O at 2.45, O at 2.54, O at 2.67, Zn at 2.78, O at 2.86, O at 2.95, O at 2.96 Å", "unpaired_electrons_tried_in_either_method": [0], "starts": {"HSE06": 1, "r²SCAN": 7}, "largest_force_ev_per_angstrom": 0.033, "relaxed_positions_of_atoms_that_moved_over_0.15_angstrom": {"Ga3": [9.75, 3.96, 11.59], "Ga7": [7.7, 8.93, 10.05], "Ga10": [5.92, 9.84, 4.29], "Ga11": [10.02, 0.38, 7.75], "Ga13": [0.62, 0.99, 0.93], "In16": [4.66, 8.75, 8.25], "In21": [8.27, 1.18, 10.84], "In26": [8.74, 1.95, 3.23], "O38": [10.37, 5.47, 10.81], "O46": [8.52, 1.4, 7.2], "O51": [8.51, 11.23, 4.36], "O56": [5.76, 0.43, 4.77], "O57": [8.56, 3.26, 10.42], "O66": [7.17, 10.58, 10.6], "O67": [7.76, 2.79, 4.86], "O70": [9.48, 0.58, 1.77], "O81": [9.34, 10.01, 7.12], "O82": [9.71, 11.55, 9.78], "Zn92": [7.54, 0.98, 5.59], "Zn104": [9.58, 2.72, 6.23], "K106": [6.61, 11.21, 8.2]}}, {"charge": "0", "unpaired_electrons": 1, "carriers": "some spread over the cell", "bonds_of_the_added_K": "O at 2.45, O at 2.55, O at 2.66, Zn at 2.78, O at 2.84, O at 2.95, O at 2.96 Å", "atoms_with_most_spin": [{"atom": "In19", "spin": 0.03, "from_the_added_atom_angstrom": 7.3, "bonds": "O at 2.10, O at 2.12, O at 2.14, O at 2.29, O at 2.32, O at 2.49 Å"}], "unpaired_electrons_tried_in_either_method": [1], "starts": {"HSE06": 2, "r²SCAN": 20}, "largest_force_ev_per_angstrom": 0.032, "relaxed_positions_of_atoms_that_moved_over_0.15_angstrom": {"Ga3": [9.75, 3.96, 11.59], "Ga7": [7.7, 8.93, 10.05], "Ga10": [5.92, 9.85, 4.29], "Ga11": [10.02, 0.38, 7.76], "Ga13": [0.62, 0.99, 0.92], "In16": [4.66, 8.75, 8.25], "In21": [8.27, 1.18, 10.84], "In26": [8.74, 1.96, 3.23], "O38": [10.37, 5.47, 10.81], "O46": [8.52, 1.4, 7.2], "O51": [8.5, 11.22, 4.36], "O56": [5.76, 0.43, 4.77], "O57": [8.56, 3.26, 10.41], "O66": [7.17, 10.58, 10.6], "O67": [7.77, 2.8, 4.87], "O70": [9.48, 0.58, 1.77], "O81": [9.34, 10.01, 7.12], "O82": [9.71, 11.55, 9.78], "Zn92": [7.54, 0.98, 5.6], "Zn104": [9.58, 2.72, 6.23], "K106": [6.61, 11.21, 8.2]}}]}